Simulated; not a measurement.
{"formula": "KUVO6", "space_group": "P2_1/c", "property": "effective masses", "method": {"name": "r²SCAN without spin–orbit coupling or phonons, as the bare bands' conductivity masses, averaged over each edge's carriers at 300 K", "program": "The DFT code and BoltzTraP2 26.3.1"}, "notes": ["A carrier's mass is the harmonic mean over directions.", "The distance to the next band is the least at one k-point, among the states within 0.1 eV of the edge.", "Values are capped at 50 mₑ. A heavier mass is only rough, and the interpolation's noise can make it far too light.", "In reality an actinide's 5f bands are much changed by spin–orbit coupling and by correlation, which are left out, so the figures for any edge that is made of them are only a rough guide.", "The remaining notes are on the crystal's structure and ground state.", "Where empty 5f levels set the gap, that in r²SCAN can be far narrower than a hybrid functional's, and we haven't tested it against measurement.", "With spin–orbit coupling a gap in r²SCAN is usually too narrow, so it needn't be nearer the real one than the gap without."], "caution": "Some of these results are doubtful; see the notes after them.", "values": {"electron_mass_mₑ": 5.5, "electron_masses_by_direction_mₑ": {"along b": 2.9, "along c": 5.0, "normal to the bc plane": "over 50"}, "electron_density_of_states_mass_mₑ": 7.9, "effective_density_of_conduction_states_at_300_K_per_cm3": 5.5e+20, "conduction_bottom_at": "Γ", "distance_to_the_next_conduction_band_eV": 0.0, "hole_mass_mₑ": 5.4, "hole_masses_by_direction_mₑ": {"at 2° from a": 3.6, "along b": 4.7, "at 2° from the normal to the ab plane": 15}, "hole_density_of_states_mass_mₑ": 6.1, "effective_density_of_valence_states_at_300_K_per_cm3": 3.8e+20, "valence_top_at": "Γ", "distance_to_the_next_valence_band_eV": 0.0}, "structure": {"cell": {"a": 6.705, "b": 8.347, "c": 10.482, "beta": 102.4}, "sites": [["K", "4e", 0.0354, 0.2103, 0.3414], ["U", "4e", 0.4862, 0.0217, 0.1805], ["V", "4e", 0.3805, 0.6464, 0.9477], ["O", "4e", 0.1426, 0.6276, 0.9488], ["O", "4e", 0.2195, 0.074, 0.135], ["O", "4e", 0.2466, 0.0306, 0.7722], ["O", "4e", 0.4014, 0.7088, 0.7845], ["O", "4e", 0.4588, 0.0617, 0.3951], ["O", "4e", 0.4572, 0.6561, 0.5058]], "relaxed_in": "r²SCAN", "starting_structure": "a calculated one from the Materials Project"}, "ground_state": {"method": "r²SCAN", "program": "dft", "energy_above_hull_meV_per_atom": 0, "magnetic_order": "none"}, "notes_on_the_results": {"notes": ["Electrons, whose edge lies at Γ: 2.85 mₑ along b, 5.02 along c and over 2200 normal to the bc plane, with a harmonic mean of 5.45. Their density-of-states mass, with all bands and valleys, is 7.88 mₑ. At the edge's own wavevector, the next band lies 0.19 eV higher. Among the states within 0.1 eV of the edge, that vertical distance falls to zero.", "The remaining notes are on the crystal's structure and ground state.", "The ground state's band edges weren't searched for again with spin–orbit coupling, so its gap with that may be too wide."], "on_the_method": {"known_error": "We have no test on bands as narrow as its electrons' and holes', whose masses depend strongly on the functional, and whose real carriers often hop as small polarons."}}, "run_times": {"this_property": ["r²SCAN single point with band energies, 5 runs (36 atoms, 24 k-points): from 20 s (bands at 32 k-points) to 72 s (bands at 320 k-points) on 16 vCPUs (AMD EPYC), summing to 4.0 min.", "BoltzTraP2, band interpolation and Boltzmann transport (36 atoms, 18 bands, 421 irreducible k-points): 6 s on 4 vCPUs (AMD EPYC).", "Together these used 65 vCPU-minutes."]}}